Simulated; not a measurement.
{"formula": "LuAl2", "space_group": "Fd-3m", "property": "relaxed structure and ground state", "method": {"name": "r²SCAN", "program": "ABINIT 10.8.3", "in_general": "The crystal is relaxed with density functional theory in ABINIT, a plane-wave PAW code, using r²SCAN, a meta-GGA functional, with spin. DFT starts from a learned potential's guess (PET-MAD or PET-OMat) where that lies near the starting structure, and from the starting structure too where the guess goes far. A few collinear magnetic orders are tried wherever a moment survives, and the relaxation keeps the starting symmetry unless such an order lowers it. All this is at 0 K, for perfectly ordered crystals, without zero-point energy, spin–orbit coupling, a Hubbard U or long-range dispersion forces. ABINIT's PAW files are the JTH set, which was made with PBE."}, "structure": {"origin_choice": 2, "cell": {"a": 7.701}, "sites": [["Lu", "8a", 0.125, 0.125, 0.125], ["Al", "16d", 0.5, 0.5, 0.5]], "relaxed_in": "r²SCAN", "starting_structure": "a calculated one from the Materials Project", "before_relaxation": {"space_group": "Fd-3m", "origin_choice": 2, "cell": {"a": 7.712}, "sites": [["Lu", "8a", 0.125, 0.125, 0.125], ["Al", "16d", 0.5, 0.5, 0.5]]}}, "values": {"volume_Å3_per_atom": 19.03, "density_g_per_cm3": 6.66, "formation_energy_eV_per_atom": -0.55, "band_gap_eV": 0.0, "magnetic_order": "none"}, "notes_on_the_results": {"notes": ["Relaxed LuAl₂: space group Fd-3m, 6 atoms in the primitive cell, 19.03 Å³ per atom, 6.66 g/cm³", "Neighbours: Lu has 12 Al at 3.19 Å and 4 Lu at 3.33 Å. Al has 6 Al at 2.72 Å and 6 Lu at 3.19 Å [icosahedron].", "Formation energy: −0.550 eV per atom, from hcp Lu (space group P6_3/mmc) and fcc Al (space group Fm-3m).", "Magnetism: no moments. No lower state came from starting with parallel spins.", "Band gap (r²SCAN): none, so it is a metal. The density of states at the Fermi level, averaged over about 0.1 eV, is 0.52 per eV per atom."]}, "run_times": {"this_calculation": ["ABINIT, r²SCAN single point, 4 runs (6 atoms): from 49 s (6×6×6 k-mesh, light settings) to 4.2 min (6×6×6 k-mesh, spin-polarised, light settings) on 16 vCPUs (AMD EPYC), summing to 8.2 min.", "The learned potential PET-OMat, finite-difference Hessian to precondition DFT's relaxation (6 atoms): 10 s on 4 vCPUs (Intel Xeon).", "ABINIT, r²SCAN relaxation (6 atoms, 6×6×6 k-mesh, 2 steps): 88 s on 16 vCPUs (AMD EPYC).", "ABINIT, r²SCAN single point with band energies (6 atoms, 7×7×7 k-mesh, bands at 45 k-points): 1.8 min on 16 vCPUs (AMD EPYC).", "Together these used 3.1 vCPU-hours."]}}